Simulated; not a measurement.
{"fragment": "Al(Me-amd)(C2H5)2", "formula": "AlC8H19N2", "abbreviations": {"Me-amd": "N,N'-dimethylacetamidinate, C4H9N2"}, "face": "RuAl(110)", "about": "Part of a network of reactions for the thermal atomic layer deposition of RuAl on itself. The slab was cut from the crystal at rev-vdW-DF2's lattice (a = 2.993 Å), and is 6.3 Å thick, with its lowest 50% of atoms held and Al and Ru outermost. In rev-vdW-DF2 its surface energy is 42% above that of the lowest face that was tried, (100), at chemical potentials midway between those of the film's equilibria with its two neighbouring solids. In rev-vdW-DF2's tests of this slab with Cl, CO and an adatom, a finer k-mesh than the energies' moved an energy of adsorption by up to 0.007 eV (0.4%), a wider cell (where the site was the same) by 0.01 eV (0.6%), and more held layers by 0.05 eV (2.7%), where the percentages are of those energies' mean size. The clean slab has no moment in rev-vdW-DF2, but r²SCAN+rVV10 has a magnetic state that is 1 meV an atom lower, which isn't used.", "method": "Plane-wave PAW DFT. rev-vdW-DF2 made the structures and vibrations, from starts that learned potentials proposed, and r²SCAN+rVV10, optB88-vdW and RPBE are single points on those structures. optB88-vdW is close kin to rev-vdW-DF2, so their agreement shows little, and RPBE has no dispersion, so it binds large fragments too weakly. A star marks what is adsorbed. Each fragment is alone in its cell on a clean face, where a film that grows is crowded and rough. Energies are electronic, with no zero-point energy unless they say so. The slab is Al56Ru56, with its lowest 56 atoms held, in a cell of 1.77 nm² by 25 Å, with a dipole correction. Its k-mesh is 2×2 shifted for structures and 3×3 shifted for energies, which are extrapolated from a Gaussian smearing of 0.2 eV. Each energy had a search for lower electronic states. rev-vdW-DF2's also tested for a magnet, and the other methods have spin only where it found one. Free molecules and solids were relaxed in rev-vdW-DF2 too, in cells and meshes of their own, and each method has one cutoff for them and the slab. Atoms count as bonded within 1.22 times the sum of their covalent radii plus 0.1 Å, and hollows of different stacking aren't told apart. Wavenumbers are with the slab held still, so by the reduced mass the stretch of a bond to one of its atoms is too low, by up to about half where that atom is much the lighter.", "search": "The learned potential PET-MAD relaxed 112 starts, which were made by docking it at random sites. It then tried 96 changes to the lowest. Another learned potential relaxed 144 more starts. DFT relaxed 4 of the proposed structures.", "known_errors": ["Against 9 binding energies of H, O and small molecules on Ru, Rh and Ir, derived from measurements, the mean absolute error was 0.33 eV (29% of the mean size) in rev-vdW-DF2, 0.49 (43%) in r²SCAN+rVV10, 0.33 (29%) in optB88-vdW and 0.29 (25%) in RPBE. In rev-vdW-DF2, all of them were too strong. RPBE's error is mostly that of NH₃ and two alkanes, which it binds too weakly or not at all. In rev-vdW-DF2, 7 differences between them of over 0.2 eV (0.61 on average) were 25% off, and 100% had the right sign. So rev-vdW-DF2 missed our pass mark (0.2 eV and 25%, with differences under 50% off and 85% right in sign). Trends between faces are barely tested. No measured case had a halogen, a precursor or a large ligand, or was on Mo or a compound.", "In all 26 whole reactions that were checked against tabulated enthalpies (of metal halides, carbonyls and RuO₄), all four methods put the way from the gaseous precursor to the film too far uphill, by a mean 1.6 to 1.9 eV a molecule (47% to 57% of the mean size). Their spread doesn't show this error, and how it's shared among the steps is unknown.", "A random 75 early fragments were searched again, about three times as hard and from another seed. In rev-vdW-DF2 that found a state over 0.1 eV lower (3% of a mean formation energy) in 6 of them, by at most 0.8 eV. The larger ones among them had had about 50 to 65 starts on PET-MAD, where later ones have 112."], "first_starts_that_became_something_else_on_PET-MAD": {"Al(Me-amd)(C2H5)* + C2H5*": 22, "Al(C2H5)2* + Me-amd*": 2, "Al(CH3NC(CH3)NCH2)(C2H5)* + C2H5* + H*": 1, "Al(CH3NC(CH3)NCH)(C2H5)2* + 2 H*": 1, "others": 1}, "adsorption_energy_eV": {"reaction": "Al(Me-amd)(C2H5)2(g) → Al(Me-amd)(C2H5)2*", "rev-vdW-DF2": -2.37, "r²SCAN+rVV10": -2.8, "optB88-vdW": -2.32, "RPBE": 0.13, "range": "2.93 eV, 154% of their mean size (0.48 eV without RPBE)", "signs": "differ, but only by RPBE's"}, "formation_energy_eV": {"reaction": "Al(solid) + 8 CH4(g) + 2 NH3(g) → Al(Me-amd)(C2H5)2* + 9.5 H2(g)", "rev-vdW-DF2": 3.77, "r²SCAN+rVV10": 4.22, "optB88-vdW": 3.5, "RPBE": 7.69, "range": "4.19 eV, 87% of their mean size (0.72 eV without RPBE)", "signs": "agree"}, "desorption": {"about": "Whole, by detailed balance with an ideal gas, assuming that every collision sticks with no barrier, on 15 sites a nm². It may react sooner. The adsorbate's atoms vibrate harmonically on a rigid slab, with imaginary modes and those under 50 cm⁻¹ raised to that, which understates the entropy of what is loosely bound.", "°C": [200, 300, 400], "rev-vdW-DF2_zero_point_change_on_adsorbing_eV": 0.01, "free_energy_of_adsorption_at_10_Pa_eV": {"rev-vdW-DF2": [-0.64, -0.27, 0.09], "r²SCAN+rVV10": [-1.06, -0.7, -0.33], "optB88-vdW": [-0.58, -0.22, 0.15]}, "log10_rate_constant_per_s": {"rev-vdW-DF2": [-3.0, 1.4, 4.4], "r²SCAN+rVV10": [-7.5, -2.4, 1.2], "optB88-vdW": [-2.4, 1.8, 4.8], "range": [5.1, 4.2, 3.6]}, "unbound_at_this_structure_or_too_weakly_bound_for_a_rate_in": ["RPBE"]}, "in_rev-vdW-DF2": {"bonded": "Al to 1 Al and 2 Ru; C to 1 Ru; N to 1 Al; N to 1 Ru", "bonds_to_the_slab_Å": {"Al1–Ru(s)": [2.49, 2.58], "Al1–Al(s)": [2.66], "C2–Ru(s)": [2.34], "N20–Al(s)": [2.01], "N26–Ru(s)": [2.29]}, "own_bonds_Å": {"Al1–C2": 2.2, "Al1–H3": 2.02, "C2–C5": 1.53, "Al1–C9": 2.0, "C9–C12": 1.53, "C16–N20": 1.47, "N20–C21": 1.33, "C21–C22": 1.5, "Al1–N26": 2.05, "C21–N26": 1.37, "N26–C27": 1.48}, "bader_charge_e": -0.05, "bader_charges_e": {"Al1": 2.03, "C2": -0.44, "C5": 0.03, "C9": -0.63, "C12": 0.02, "C16": 0.31, "N20": -1.32, "C21": 0.95, "C22": 0.01, "N26": -1.26, "C27": 0.3}, "work_function_eV": {"clean": 4.91, "with_it": 3.87}, "d_band_centre_of_the_bonded_atoms_when_clean_eV": -0.83, "largest_move_of_a_slab_atom_Å": 0.23, "wavenumbers_cm-1": "59 61 76 93 104 111 119 140 149 165 166 181 207 217 222 235 255 259 269 283 303 316 322 353 395 398 407 517 537 541 571 590 610 796 884 894 932 936 955 984 992 996 1013 1064 1079 1084 1119 1122 1152 1171 1211 1220 1316 1321 1338 1343 1356 1380 1387 1388 1392 1395 1402 1411 1418 1426 1428 1431 1443 1448 1498 2653 2657 2661 2776 2890 2910 2913 2918 2929 2943 2952 2969 2972 2988 2993 2995 3002 3063 3070", "poses_and_their_eV_above_it_on_the_structures_mesh": [["Al to 1 Al and 2 Ru; C to 1 Ru; N to 1 Al; N to 1 Ru", 0.0], ["Al to 1 Al and 2 Ru; C to 1 Ru; N to 1 Al; N to 1 Ru", 0.05], ["Al to 1 Al and 2 Ru; H to 1 Ru; N to 1 Al and 1 Ru; C to 1 Ru; N to 1 Ru", 0.11], ["Al to 1 Al and 2 Ru; N to 1 Ru (×2)", 0.22]], "structure_Å": "Al1 0.00 0.00 2.05; C2 2.15 0.27 2.45; H3 1.57 -0.17 3.32; H4 2.95 -0.48 2.38; C5 2.73 1.59 2.98; H6 1.99 2.41 2.99; H7 3.56 1.92 2.32; H8 3.15 1.49 3.99; C9 -0.93 1.10 3.43; H10 -0.30 2.01 3.53; H11 -0.86 0.59 4.41; C12 -2.38 1.54 3.20; H13 -3.09 0.70 3.27; H14 -2.51 1.99 2.18; H15 -2.71 2.31 3.91; C16 2.79 -3.23 2.64; H17 2.86 -4.32 2.77; H18 2.95 -2.73 3.62; H19 3.65 -2.91 2.00; N20 1.53 -2.80 2.02; C21 0.44 -2.73 2.77; C22 0.32 -3.47 4.06; H23 1.19 -4.12 4.24; H24 0.21 -2.79 4.92; H25 -0.58 -4.11 4.04; N26 -0.60 -1.94 2.33; C27 -1.86 -2.08 3.08; H28 -2.33 -3.06 2.89; H29 -2.56 -1.31 2.73; H30 -1.72 -1.95 4.17; Al(s) -0.89 1.19 -0.15; Ru(s) 1.59 0.39 0.18; Ru(s) -0.95 -1.43 0.13; Al(s) 1.54 -2.21 0.10"}, "run_times": ["a search for a fragment's poses with the learned potential PET-MAD (142 atoms): 2,053 s on 16 vCPUs (Intel Xeon).", "relaxations with a learned potential, and not DFT (142 atoms): 36 s on one shared H100.", "rev-vdW-DF2 relaxation of a slab, 5 runs (112 to 142 atoms): 59 to 968 s each on 16 vCPUs (AMD EPYC, Intel Xeon).", "rev-vdW-DF2 single point on a slab, with a search for lower electronic states, 3 runs (112 to 142 atoms): 43 to 1,091 s each on 16 vCPUs (AMD EPYC, Intel Xeon).", "r²SCAN+rVV10 single point on a slab, with a search for lower electronic states, 2 runs (112 to 142 atoms): 177 to 212 s each on 16 vCPUs (AMD EPYC).", "optB88-vdW single point on a slab, with a search for lower electronic states, 2 runs (112 to 142 atoms): 285 to 302 s each on 16 vCPUs (Intel Xeon).", "RPBE single point on a slab, with a search for lower electronic states, 2 runs (112 to 142 atoms): 69 to 70 s each on 16 vCPUs (AMD EPYC).", "rev-vdW-DF2 force constants of an adsorbate by finite differences in the DFT code, 5 runs (142 atoms): 1,002 to 2,448 s each on 16 vCPUs (AMD EPYC, Intel Xeon)."]}